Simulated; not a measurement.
{"formula": "PbSF", "space_group": "Cmce", "property": "Bader charges", "method": {"name": "r²SCAN+rVV10, with Bader's analysis of the density", "program": "our DFT code", "known_error": "In our tests on over 100 crystals, our DFT code's and VASP's mean charges of an element differed by 0.01 e in the median, and by about 0.3 e at most, in perchlorates, where our DFT code's match a calculation with all the electrons."}, "notes": ["A Bader charge is not an oxidation state: in a salt it's usually smaller, and in an alloy it also counts how the atoms share the space.", "Our own script averages the atoms' charges, and gives any maximum of the density on a bond between two like atoms of a non-metal or metalloid to those atoms.", "The values leave out spin–orbit coupling.", "The remaining notes are on the crystal's structure and ground state.", "Without spin–orbit coupling, the gap in r²SCAN+rVV10 of a compound of Pb, Bi or Po can be far wider than the real one, as it is in PbTe and Bi₂Te₃.", "With spin–orbit coupling a gap in r²SCAN+rVV10 is usually too narrow, so it needn't be nearer the real one than the gap without."], "structure": {"cell": {"a": 13.258, "b": 6.067, "c": 6.041}, "sites": [["Pb", "8d", 0.1446, 0, 0], ["S", "8f", 0, 0.1213, 0.3782], ["F", "8e", 0.25, 0.2593, 0.25]], "relaxed_in": "r²SCAN+rVV10", "starting_structure": "a calculated one from the Alexandria database"}, "values": {"mean_charges_e": {"Pb": 1.38, "S": -0.57, "F": -0.81}, "mean_basin_volumes_Å3": {"Pb": 21.8, "S": 24.2, "F": 14.7}}, "ground_state": {"method": "r²SCAN+rVV10", "program": "our DFT code", "energy_above_hull_meV_per_atom": 38, "magnetic_order": "none"}, "repeats": [{"of": "Bader's analysis", "report": ["The program critic2 divided VASP's r²SCAN+rVV10 density of our DFT code's structure among the atoms by Bader's method.", "Bader charges, in e, as each element's mean: Pb +1.38, S −0.57 and F −0.81."]}], "run_times": {"this_property": ["Our DFT code, r²SCAN+rVV10 single point with Bader charges (12 atoms, 144 k-points): 33 s on 4 vCPUs (Intel Xeon)."]}}